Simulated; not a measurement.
{"formula": "MgMn4O8", "space_group": "P-1", "property": "refractive index and optical absorption", "method": {"name": "r²SCAN+U by independent particles, moved to HSE06's gap, without excitons, local fields, phonons or spin–orbit coupling", "program": "dft", "known_error": "We have no test on magnets, and in our tests on 54 other crystals with direct gaps over 1.2 eV, it missed the refractive index measured below the gap by 3% on average."}, "notes": ["The onsets share the error of HSE06's gap. In our tests on 44 magnetic insulators of 3d metals, HSE06 missed the measured gap, mostly an edge of absorption, by 0.7 eV on average, and was usually too wide.", "Coordinates of k are in the reciprocal axes of the conventional cell.", "The remaining notes are on the crystal's structure and ground state.", "In our tests on oxides, the gap in r²SCAN with a U missed measured ones by 0.5 eV on average, and was about as often too wide as too narrow.", "r²SCAN+U can choose the wrong magnetic order, or give one to a crystal that really has none."], "caution": "Some of these results are doubtful; see the notes after them.", "values": {"refractive_index_at_long_wavelengths": 2.2, "electronic_permittivity": 4.83, "refractive_index_at_589_nm": 2.31, "refractive_index_at_589_nm_by_polarisation": {"nearly perpendicular to the bc plane": 2.01, "at 49° from c": 2.37, "at 21° from b": 2.51}, "birefringence_at_long_wavelengths": 0.423, "birefringence_at_589_nm": 0.504, "abbe_number": null, "onset_of_direct_absorption_at_1_per_μm_eV": 2.8, "onset_above_band_gap_eV": 0.28, "onset_of_direct_absorption_at_10_per_μm_eV": 4.12, "direct_absorption_at_589_nm_per_μm": 0, "efficiency_of_an_ideal_solar_cell_0.5_μm_thick_by_direct_absorption_percent": 6.6}, "structure": {"cell": {"a": 5.192, "b": 5.695, "c": 5.841, "alpha": 62.68, "beta": 89.77, "gamma": 72.24}, "sites": [["Mg", "1a", 0, 0, 0], ["Mn", "2i", 0.4594, 0.5152, 0.7424], ["Mn", "2i", 0.4973, 0.0014, 0.7452], ["O", "2i", 0.2804, 0.7692, 0.862], ["O", "2i", 0.2852, 0.2192, 0.9035], ["O", "2i", 0.2946, 0.7578, 0.3354], ["O", "2i", 0.3175, 0.2318, 0.3935]], "relaxed_in": "r²SCAN+U (U = 1.7 eV on Mn)", "starting_structure": "a calculated one from the Materials Project"}, "ground_state": {"method": "r²SCAN+U", "program": "dft", "energy_above_hull_meV_per_atom": 53, "magnetic_order": "antiferromagnetic"}, "notes_on_the_results": {"notes": ["Every transition is moved up by 1.36 eV, which makes the least direct gap 2.68 eV, as in HSE06. The band gap in HSE06 is 2.52 eV, and without phonons nothing is absorbed between the two.", "The transition across r²SCAN+U's least direct gap, at the zone-boundary point k = (0.5, 0.5, 0.5), is weak: its Kane energy 2|p|²/m is 0.01 eV, as a mean over polarisations. No transition at that point up to 3.0 eV higher has a mean Kane energy of 1 eV.", "Some polarisation reaches 1 per μm at 2.70 eV, and at 4.10 eV all of them do, a spread of 1.40 eV. The first polarisation lies at 7° from c and the last nearly perpendicular to the bc plane, 87° apart.", "Up to 10 eV, the mean ε₂, smoothed by 0.1 eV, has peaks of 0.91 at 3.4 eV, 6.0 at 5.4 eV and 6.2 at 6.8 eV.", "The mean index rises by 0.1023 from 656 to 486 nm, for an Abbe number of 12.8, which doesn't count, since the crystal absorbs at or near those wavelengths.", "Sunlight (AM1.5G) offers 6.0 mA/cm² above the band gap of 2.52 eV, of which a film 500 nm thick on a mirror, with no reflection at its front, absorbs 3.2 by direct transitions. With only the radiative loss of a perfect absorber with that gap, a film's efficiency would be 6.6%. That is as uncertain as the absorption near the edge.", "The shift exceeds the gap that it corrects, so the strength of the absorption near the edge is uncertain. Where that absorption is strong, the index is uncertain too, even at long wavelengths. In a magnet one shift for all transitions is crude, and those within an ion's own shell, which colour many such crystals, are missing."]}, "run_times": {"this_property": ["HSE06 single point with band energies (13 atoms, 48 k-points, bands at 5 k-points, spin-polarised): 47 s on 16 vCPUs (AMD EPYC).", "r²SCAN+U single point with independent-particle optics (13 atoms, 294 k-points, 114 bands, k·p interpolation between the k-points, spin-polarised): 3.7 min on 16 vCPUs (Intel Xeon).", "r²SCAN+U single point with independent-particle optics (13 atoms, 294 k-points, 1 k-point for the optics, 37 empty bands, spin-polarised): 92 s on 16 vCPUs (Intel Xeon).", "Together these used 97 vCPU-minutes."]}}